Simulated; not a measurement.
{"formula": "Ge2SeS3", "space_group": "Cm", "property": "lattice thermal conductivity", "of": {"temperature_K": 300}, "method": {"name": "the phonons' Boltzmann equation by relaxation times, with three-phonon and isotope scattering, and wave-like tunnelling between branches, on forces from r²SCAN+rVV10", "program": "The DFT code and phono3py 4.13, with our own scripts for the force constants", "known_error": "In our tests near 300 K, some in PBEsol, crystals that were too anharmonic for this method or had imaginary modes came out at 0.3 to 4 times the measured value."}, "notes": ["Se and S are ordered here on sites with like surroundings, over which a real sample may mix them at random. The conductivity is the ordered model's. Scattering by disorder is left out, so the disordered alloy's may be several times lower, above all where it mixes unlike masses.", "An element's sites are numbered in the order in which the structure lists them.", "Wavevectors q are in the reciprocal axes of the conventional cell.", "The remaining notes are on the crystal's structure and ground state.", "The gap in r²SCAN+rVV10 is typically 20 to 30% too narrow, by our tests."], "caution": "Some of these results are doubtful; see the notes after them.", "structure": {"cell": {"a": 10.684, "b": 5.924, "c": 6.087, "beta": 123.72}, "sites": [["Ge", "4b", 0, 0.2481, 0], ["Se", "2a", 0.367, 0, 0.6424], ["S", "2a", 0.1325, 0, 0.9321], ["S", "2a", 0.6237, 0, 0.3258], ["S", "2a", 0.8732, 0, 0.0813]], "relaxed_in": "r²SCAN+rVV10", "starting_structure": "a calculated one from the Open Quantum Materials Database"}, "values": {"conductivity_W_per_m_K": null}, "ground_state": {"method": "r²SCAN+rVV10", "program": "dft", "energy_above_hull_meV_per_atom": 42, "magnetic_order": "none"}, "notes_on_the_results": {"notes": ["The conductivity isn't settled, since the fitted force constants give imaginary phonons, among them one of 3i cm⁻¹ at q = (1/6, 0, −1/6) (in the Brillouin zone of Cm), moving the atoms mostly along b, with 45% of its kinetic energy on Ge, 30% on S (10% on S3) and 25% on Se, which may be the fit's error or a real instability.", "With the imaginary modes simply left out, phono3py gives 5.0 W/(m K) at 300 K, as a mean over directions, with principal values from 0.75 to 13. That is by relaxation times and tunnelling, and without four-phonon scattering. It may be far off, and counts as no value. In our test in DFT, five real crystals with modes of up to 110i cm⁻¹ came out at 0.3 to 1.9 times their measured conductivities.", "In its harmonic spectrum, by frozen waves, a mode at Γ or on the zone's boundary is too soft, beside the calculation's noise, to be sure of its frequency or that it's real."]}, "run_times": {"this_property": ["Drawing of randomly displaced supercells: 1 s on 4 vCPUs (AMD EPYC).", "r²SCAN+rVV10 single point, 84 runs: from 6 s (30 atoms, 2×2×2 k-mesh) to 21 s (30 atoms, 16 k-points) on 16 vCPUs (AMD EPYC), summing to 13 min.", "r²SCAN+rVV10 single point, 164 runs: from 9 s (18 atoms, 12 k-points) to 24 s (24 atoms, 12 k-points) on 4 vCPUs (AMD EPYC), summing to 44 min.", "r²SCAN DFPT permittivity and Born charges with their ground state (6 atoms, 120 k-points, further k-points of its own for the field's response): 11 s on 16 vCPUs (AMD EPYC).", "phono3py, harmonic phonons, after a fit of force constants to given forces (6 atoms, 2,002 q-points): 53 s on 16 vCPUs (Intel Xeon).", "phono3py, phonon Boltzmann transport by relaxation times with three-phonon scattering, after a fit of force constants to given forces (6 atoms, 2,002 q-points): 3.6 min on 16 vCPUs (Intel Xeon).", "Together these used 7.7 vCPU-hours."]}}